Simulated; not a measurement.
{"formula": "Zn2Ge3O8", "space_group": "P4_332", "property": "Bader charges", "method": {"name": "r²SCAN, with Bader's analysis of the density", "program": "our DFT code", "known_error": "In our tests on over 100 crystals, our DFT code's and VASP's mean charges of an element differed by 0.01 e in the median, and by about 0.3 e at most, in perchlorates, where our DFT code's match a calculation with all the electrons."}, "notes": ["A Bader charge is not an oxidation state: in a salt it's usually smaller, and in an alloy it also counts how the atoms share the space.", "Our own script averages the atoms' charges, and gives any maximum of the density on a bond between two like atoms of a non-metal or metalloid to those atoms.", "The remaining notes are on the crystal's structure and ground state.", "The gap in r²SCAN is typically 20 to 30% too narrow, by our tests."], "structure": {"cell": {"a": 8.217}, "sites": [["Zn", "8c", 0.0027, 0.0027, 0.0027], ["Ge", "12d", 0.125, 0.3714, 0.8786], ["O", "8c", 0.3877, 0.3877, 0.3877], ["O", "24e", 0.0986, 0.1394, 0.3959]], "relaxed_in": "r²SCAN", "starting_structure": "a calculated one from the Materials Project"}, "values": {"mean_charges_e": {"Zn": 1.37, "Ge": 2.54, "O": -1.29}, "mean_basin_volumes_Å3": {"Zn": 10.5, "Ge": 6.2, "O": 12.4}}, "ground_state": {"method": "r²SCAN", "program": "our DFT code", "energy_above_hull_meV_per_atom": 5, "magnetic_order": "none"}, "run_times": {"this_property": ["Our DFT code, r²SCAN single point with Bader charges (52 atoms, 5×5×5 k-mesh): 31 s on 16 vCPUs (AMD EPYC)."]}}